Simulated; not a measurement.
{"step": "SiH3CH3* → CH3* + SiH3*", "covered_by": "CH2CHCH2*, 6 in the cell, or 3.8 a nm²", "face": "PtSi(011)", "about": "Part of a network of reactions for the thermal atomic layer deposition of PtSi on itself. The slab was cut from the crystal at rev-vdW-DF2's lattice (a = 5.657, b = 3.626, c = 5.967 Å), and is 8.2 Å thick, with its lowest 50% of atoms held and Si outermost. In rev-vdW-DF2 it had the lowest surface energy of 37 endings of 9 low-index faces that aren't polar, each in its smallest cell, at chemical potentials midway between those of the film's equilibria with its two neighbouring solids. In rev-vdW-DF2's tests of this slab with Cl, CO and an adatom, a finer k-mesh than the energies' moved an energy of adsorption by up to 0.02 eV (1.4%), and more held layers by 0.11 eV (9.7%), where the percentages are of those energies' mean size.", "method": "Plane-wave PAW DFT in our DFT code. rev-vdW-DF2 made the structures and vibrations, from starts that learned potentials proposed, and r²SCAN+rVV10, optB88-vdW and RPBE are single points on those structures. optB88-vdW is close kin to rev-vdW-DF2, so their agreement shows little. RPBE has no dispersion, so it binds large fragments too weakly, to the slab and to each other. A star marks what is adsorbed. Energies are electronic, with no zero-point energy unless they say so. PET-MAD ran with D3 dispersion. The slab is Pt48Si48, with its lowest 48 atoms held, in a cell of 1.58 nm² by 27.5 Å, with a dipole correction. Its k-mesh is 2×2 shifted for structures and 2×2 shifted for energies, which are extrapolated from a Gaussian smearing of 0.2 eV. Each energy had a search for lower electronic states. rev-vdW-DF2's also tested for a magnet, and the other methods have spin only where it found one. In a bond or a structure the slab's atoms are marked (s) and the layer's (l), and z is from the slab's highest atom under the layer alone. Atoms count as bonded within 1.22 times the sum of their covalent radii plus 0.1 Å, and hollows of different stacking aren't told apart. Wavenumbers are with the slab held still, so by the reduced mass the stretch of a bond to one of its atoms is too low, by up to about half where that atom is much the lighter. The layer is held still too, so the stretch of a heavy atom's bond to one of its light atoms can be several times too low. The layer's copies are spectators, and whatever the equation names is added to them. Every structure has that same count, which stay whole on the slab but are arranged anew, and its energy is taken against the layer alone, as its own search arranged it, which needn't be the lowest way. What is added can squeeze the spectators into the rest of a small cell, which can cost more than on a wide face at this coverage. Only a metal atom that is added, bare or in a complex, may bond to spectators, and not if one of its ligands is their like. Any other bond to one counts as another species, and so as another step. Whether such a layer would form, or last at a process's temperature, isn't tested here. Each reactant and product is at its lowest found, in a cell of its own with the whole layer. But SiH3CH3* was sought by landing the free molecule, so a lower form may lie behind a barrier. A path may pass through such a form, and the values still count from the given one.", "the_layer_alone_in_rev-vdW-DF2": {"copies_by_their_bonds": {"C to 1 Si": 4, "C to 1 Pt; C to 1 Si (×2)": 2}}, "search": "The learned potential PET-MAD began 18 scans and 40 guesses with the bonds half made, tried tops in 112 further arrangements of the spectators, and refined the lowest. DFT tried 1 of its lowest paths, and a lower one may exist. Moves between sites, of the spectators too, are taken to be faster than the step.", "known_errors": ["Against 15 barriers of small molecules on Ru, Rh, Ir and NiAl, derived from measurements (three are those of functionals that match molecular beams, one of them RPBE), the mean absolute error was 0.41 eV (46% of the mean size) in rev-vdW-DF2, 0.50 (55%) in r²SCAN+rVV10, 0.35 (39%) in optB88-vdW and 0.16 (18%) in RPBE. On average rev-vdW-DF2 put the 7 from the gas 0.56 eV (77%) too low, the 5 splittings on the surface 0.29 eV (31%) too low and the 3 recombinations 0.28 eV (22%) too high. In rev-vdW-DF2, 29 differences between them of over 0.2 eV (0.87 on average) were 58% off, and 86% had the right sign. So rev-vdW-DF2 missed our pass mark (0.2 eV and 25%, with differences under 50% off and 85% right in sign). RPBE met it. Trends between faces are barely tested. No measured case had a halogen, a precursor or a large ligand, or was on Mo or a silicide.", "That check is of clean faces. Among spectators only two values were checked, water's binding among O on Ru and CO's barrier to burning among O on Rh (with 0.44 of a layer, against the measured 0.5), and the mean absolute error was 0.18 eV (20% of the mean size) in rev-vdW-DF2, 0.33 (37%) in r²SCAN+rVV10, 0.18 (21%) in optB88-vdW and 0.27 (30%) in RPBE. These are too few for a pass.", "A lower arrangement may exist. A fragment that is no step's reactant has seldom had such a start.", "Of 161 random states and tops on covered faces, a search twice as long from another seed found one lower by over 0.1 eV for 29 (18%), by 1.12 eV at most, and only a higher one for 25. It found one for 1 of the 2 that had none.", "In 14 random cases with no spin in the narrower cells, VASP's r²SCAN+rVV10 gave the saddles' heights over their two ends within 0.008 eV of this program's on average (1.0% of their mean size), and 0.04 eV at worst."], "outcome": "The top is a saddle that was converged on DFT's forces, with a negative curvature along its mode. DFT relaxations from its two sides gave the structures before and after it. Those could stop at 0.05 eV/Å, so either may be a shelf and no true minimum.", "top_above_the_reactants_eV": {"covered": {"rev-vdW-DF2": 2.26, "r²SCAN+rVV10": 2.35, "optB88-vdW": 2.23, "RPBE": 2.45, "range": "0.22 eV, 9% of their mean size (0.12 eV without RPBE)"}, "clean": {"rev-vdW-DF2": 1.23, "r²SCAN+rVV10": 1.16, "optB88-vdW": 1.33, "RPBE": 1.54}}, "top_above_the_free_molecule_eV": {"covered": {"rev-vdW-DF2": 1.9, "r²SCAN+rVV10": 1.96, "optB88-vdW": 1.74, "RPBE": 2.71, "range": "0.97 eV, 47% of their mean size (0.22 eV without RPBE)", "signs": "agree"}, "clean": {"rev-vdW-DF2": 0.92, "r²SCAN+rVV10": 0.83, "optB88-vdW": 0.95, "RPBE": 1.71}}, "top_above_the_products_eV": {"covered": {"rev-vdW-DF2": 2.76, "r²SCAN+rVV10": 2.86, "optB88-vdW": 2.95, "RPBE": 3.05, "range": "0.29 eV, 10% of their mean size (0.19 eV without RPBE)"}, "clean": {"rev-vdW-DF2": 2.64, "r²SCAN+rVV10": 2.87, "optB88-vdW": 2.67, "RPBE": 2.91}}, "reaction_energy_eV": {"covered": {"rev-vdW-DF2": -0.49, "r²SCAN+rVV10": -0.51, "optB88-vdW": -0.72, "RPBE": -0.6, "range": "0.23 eV, 40% of their mean size (0.23 eV without RPBE)", "signs": "agree"}, "clean": {"rev-vdW-DF2": -1.41, "r²SCAN+rVV10": -1.71, "optB88-vdW": -1.35, "RPBE": -1.36}}, "rise_of_the_top_from_the_clean_face_eV": {"rev-vdW-DF2": 0.97, "r²SCAN+rVV10": 1.13, "optB88-vdW": 0.79, "RPBE": 1.0, "range": "0.34 eV, 35% of their mean size (0.34 eV without RPBE)", "signs": "agree"}, "rates": {"about": "By transition-state theory, at kT/h over the highest in free energy of the top and the two sides, with no tunnelling, diffusion or count of equivalent paths. Where two fragments meet, a constant is per site, and is to be multiplied by both coverages. The adsorbate's atoms vibrate harmonically on a rigid slab, with imaginary modes and those under 50 cm⁻¹ raised to that, which understates the entropy of what is loosely bound. They leave out the layer's own vibrations and the entropy of its arrangements.", "°C": [200, 300, 400], "forward": {"rev-vdW-DF2_zero_point_change_to_the_top_eV": -0.04, "rev-vdW-DF2_prefactor_over_the_top_at_300_°C_per_s": "1.3e+11", "log10_rate_constant_per_s": {"rev-vdW-DF2": [-12.6, -8.5, -5.6], "r²SCAN+rVV10": [-13.5, -9.2, -6.2], "optB88-vdW": [-12.2, -8.2, -5.3], "RPBE": [-14.6, -10.1, -7.0], "range": [2.4, 1.9, 1.7], "range_without_RPBE": [1.3, 1.0, 0.9]}}, "backward": {"rev-vdW-DF2_zero_point_change_to_the_top_eV": -0.02, "rev-vdW-DF2_prefactor_over_the_top_at_300_°C_per_s": "2.9e+12", "log10_rate_constant_per_s": {"rev-vdW-DF2": [-16.7, -11.6, -8.0], "r²SCAN+rVV10": [-17.8, -12.5, -8.8], "optB88-vdW": [-18.8, -13.3, -9.5], "RPBE": [-19.9, -14.2, -10.2], "range": [3.2, 2.6, 2.2], "range_without_RPBE": [2.1, 1.7, 1.5]}}, "from_the_gas": {"about": "Of an ideal gas that is trapped at every collision, and then either leaves or takes this step, on 15 sites a nm². It assumes a free way to where the path begins, which may be a ready hole in the layer, so the real chance may be orders of magnitude lower.", "collisions_per_site_and_s_at_10_Pa": [12000.0, 11000.0, 10000.0], "log10_chance_per_collision_if_the_way_in_is_free": {"rev-vdW-DF2": [-24.4, -20.7, -18.1], "r²SCAN+rVV10": [-25.1, -21.3, -18.6], "optB88-vdW": [-22.7, -19.3, -16.9], "RPBE": [-33.1, -27.9, -24.2], "range": [10.4, 8.6, 7.3], "range_without_RPBE": [2.4, 2.0, 1.7]}}}, "in_rev-vdW-DF2": {"apart": {"SiH3CH3*": "it lies clear of the slab", "CH3*": "C to 1 Si", "SiH3*": "Si to 1 Si"}, "along_the_path": {"before": {"eV_against_the_top_on_the_structures_mesh": -1.73, "parting_C1–Si5_Å": 1.88, "bonded": "it lies clear of the slab"}, "top": {"eV_against_the_top_on_the_structures_mesh": 0.0, "parting_C1–Si5_Å": 2.19, "bonded": "C to 1 Si; Si to 1 Si"}, "after": {"eV_against_the_top_on_the_structures_mesh": -2.45, "parting_C1–Si5_Å": 3.61, "bonded": "C to 1 Si; Si to 1 Pt"}}, "at_the_top": {"bonds_to_the_slab_Å": {"C1–Si(s)": [2.15], "Si5–Si(s)": [2.75]}, "own_bonds_Å": {"C1–H2": 1.1, "C1–H3": 1.11, "C1–H4": 1.11, "C1–Si5": 2.19, "Si5–H6": 1.5, "Si5–H7": 1.48, "Si5–H8": 1.49}, "bader_charge_e": -0.11, "bader_charges_e": {"C1": -0.79, "H2": 0.06, "H3": 0.05, "H4": 0.1, "Si5": 2.4, "H6": -0.66, "H7": -0.64, "H8": -0.63}, "work_function_eV": {"the_layer_alone": 4.15, "with_it": 3.98}, "wavenumbers_cm-1": "447i 85 128 176 181 224 307 347 497 576 638 710 867 873 981 1202 1339 1373 2085 2137 2253 2851 2908 3044", "to_the_nearest_spectators_Å": ["H3–H(l) 2.38", "Si5–H(l) 2.53", "H4–H(l) 2.58"], "structure_Å": "C1 0.00 0.00 1.99; H2 -0.28 -0.97 2.41; H3 0.24 0.72 2.80; H4 0.99 -0.12 1.51; Si5 -1.91 1.05 2.12; H6 -1.98 0.45 3.50; H7 -1.59 2.49 2.27; H8 -3.27 0.85 1.55; Si(s) -0.47 0.28 -0.08; H(l) 2.39 0.49 3.78; H(l) -2.46 -1.42 2.20; H(l) 2.57 -2.04 2.24"}}, "notes": ["In RPBE the reactant lies above the free molecule at this structure, so barriers and rates from that state mean little there."], "run_times": ["a search for a fragment's layers with the learned potential PET-MAD (208 atoms): 12,442 s on 16 vCPUs (AMD EPYC).", "anneals by molecular dynamics, and relaxations with a learned potential, and not DFT (144 atoms): 141 s on one shared H100.", "relaxations with a learned potential, and not DFT (144 atoms): 2 s on one shared H100.", "rev-vdW-DF2 relaxation of a slab in our DFT code, 4 runs (144 atoms): 504 to 776 s each on 16 vCPUs (AMD EPYC).", "rev-vdW-DF2 single point on a slab in our DFT code, with a search for lower electronic states, 3 runs (144 to 152 atoms): 88 to 578 s each on 16 vCPUs (AMD EPYC, Intel Xeon).", "a search for a fragment's poses with the learned potential PET-MAD (104 atoms): 218 s on 16 vCPUs (AMD EPYC).", "a search for a step's saddles with the learned potential PET-MAD, 2 runs (104 to 152 atoms): 2,210 to 4,252 s each on 16 vCPUs (AMD EPYC, Intel Xeon).", "a search for a fragment's poses among spectators with the learned potential PET-MAD (152 atoms): 1,235 s on 16 vCPUs (AMD EPYC).", "rev-vdW-DF2 search for a saddle and its ends in our DFT code, with the learned potential PET-MAD choosing the steps (152 atoms): 1,527 s on 16 vCPUs (Intel Xeon).", "r²SCAN+rVV10 single point on a slab in our DFT code, with a search for lower electronic states, 2 runs (144 to 152 atoms): 264 to 355 s each on 16 vCPUs (AMD EPYC, Intel Xeon).", "optB88-vdW single point on a slab in our DFT code, with a search for lower electronic states, 2 runs (144 to 152 atoms): 92 to 157 s each on 16 vCPUs (AMD EPYC, Intel Xeon).", "RPBE single point on a slab in our DFT code, with a search for lower electronic states, 2 runs (144 to 152 atoms): 64 to 75 s each on 16 vCPUs (AMD EPYC, Intel Xeon).", "rev-vdW-DF2 force constants of an adsorbate by finite differences in our DFT code, 2 runs (152 atoms): 744 to 1,374 s each on 16 vCPUs (Intel Xeon)."]}